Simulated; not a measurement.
{"formula": "FeAs", "space_group": "Pnma", "property": "magnetocrystalline anisotropy and orbital moments", "method": {"name": "r²SCAN with spin–orbit coupling, in the projected form, by second variation, summed by tetrahedra, without the spins' canting", "program": "dft", "known_error": "On 20 ferromagnetic metals in our tests, given their measured structures and orders, it had the measured easy direction for 16 and the anisotropy constant within a factor of two for 10, but another order can reverse its sign. r²SCAN has no unique form for spins that can tilt. On 60 random magnets with small cells, in the DFT code but with smearing, older PAW data and coarser k-meshes, the spin–orbit part in its multicollinear form, which we trust less, differed from the projected form's by a median of 21%, and had the other sign for 6."}, "notes": ["The anisotropy is for 0 K, and includes the dipolar energy. We haven't tested the orbital moments against measurements.", "The remaining notes are on the crystal's structure and ground state.", "r²SCAN can give a metal moments that are too large, or that the real one lacks, and can choose the wrong order."], "caution": "Some of these results are doubtful; see the notes after them.", "values": {"anisotropy_constant_MJ_per_m3": 0.071, "anisotropy_energy_meV_per_magnetic_atom": 0.012, "easy_axis": "b", "hard_axis": "c", "direction_is_clear_of_the_k_point_error": false, "orbital_moments_μB": {"spins along b": {"Fe": 0.052}, "spins along a": {"Fe": 0.055}}}, "structure": {"cell": {"a": 5.531, "b": 3.336, "c": 6.077}, "sites": [["Fe", "4c", 0.0041, 0.25, 0.2044], ["As", "4c", 0.2065, 0.25, 0.5745]], "relaxed_in": "r²SCAN", "starting_structure": "a measured one from the Crystallography Open Database"}, "measured": ["The measured direction of the moments is perpendicular to the 6.03 Å axis, with the larger amplitude along the 3.3 Å axis, at 15 K, by polarised neutron diffraction, on a single crystal (Rodriguez et al., arXiv:1012.5311, 2010).", "A measured direction is that of the real order, which may not be the calculated one, and can change with temperature."], "ground_state": {"method": "r²SCAN", "program": "dft", "energy_above_hull_meV_per_atom": 0, "magnetic_order": "antiferromagnetic"}, "notes_on_the_results": {"notes": ["In the calculated order, spins are opposed in all of the Fe–Fe pairs at 2.82 Å and in all at 2.99 Å. The real crystal's pattern can be another.", "Spin–orbit coupling is added to the collinear state by second variation. In r²SCAN the spin moments within atomic spheres are Fe ±2.02 μB.", "The easiest direction comes out as b. Spins along a cost 0.0124 meV per magnetic atom more, and along c, the hardest, 0.0654. The barrier between the first two is K = 0.071 MJ/m³, to within about 0.075 from the k-points and how they are summed. K is too near its error, so which direction is easier isn't settled.", "In meV per magnetic atom, the energy along a less that along b is made of −0.0124 from spin–orbit coupling in second variation with smearing, +0.0016 from removing the smearing and +0.0232 from the dipolar fields between the atoms (without a sample's shape). Half the change in each element's spin–orbit energy is Fe −0.0513, As +0.0359. That splits what two elements cause together equally between them, and would add up to the first part if second order were exact.", "Orbital moments are means over a site's atoms, projected on orthogonalised (Löwdin) atomic orbitals, in second variation, and positive where parallel to the atom's spin.", "The elements' parts nearly cancel, so second variation may be far off a self-consistent result.", "The dipolar part is summed over the spin density of the run without spin–orbit coupling. It leaves out each atom's field on itself, taking an atom to be all the points that lie nearest to it.", "In its projected form, r²SCAN sees the spin density only along the direction that is being tested, so a tilt of the spins away from that direction has no exchange field. Symmetry lets the spins cant when they lie along some of these directions. The projected form leaves out the energy of that canting, which can exceed the whole anisotropy, and reverse its sign.", "The finest k-mesh has 3,168 points. The directions' energies are summed on it by tetrahedra, which have no smearing but converge more slowly with the k-mesh. The density, the spin and orbital moments and the elements' shares have a Gaussian smearing of 0.1 eV. The PAW data and the cutoff, of 561 eV, are the defaults of the DFT code."]}, "run_times": {"this_property": ["r²SCAN single point (8 atoms, 396 k-points, spin-polarised): 46 s on 4 vCPUs (Intel Xeon).", "NumPy and SciPy, dipolar sum over the spin density: 3 s on 4 vCPUs (Intel Xeon).", "r²SCAN single point with force-theorem magnetic anisotropy, continued from the converged state (8 atoms, 396 k-points, 3,168-point k-mesh for the non-self-consistent bands, spin-polarised): 6.9 min on 4 vCPUs (Intel Xeon).", "Together these used 31 vCPU-minutes."]}}